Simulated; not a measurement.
{"formula": "SeF", "space_group": "P1", "property": "refractive index and optical absorption", "method": {"name": "r²SCAN+rVV10 by independent particles, moved to HSE06's gap, without excitons, local fields, phonons or spin–orbit coupling", "program": "dft", "known_error": "In our tests on 54 crystals with direct gaps over 1.2 eV, it missed the refractive index measured below the gap by 3% on average, while Abbe numbers were about a quarter too high, and absorption near the edge was often only half the measured."}, "notes": ["Local fields would lower the index and the absorption most for light polarised perpendicular to its chains.", "The onsets share the error of HSE06's gap. In our tests on 150 semiconductors to which it gave 1 to 4 eV, HSE06 missed the measured gap by 0.3 eV on average, and was up to about 1 eV too narrow in ionic ones.", "Coordinates of k are in the reciprocal axes of the conventional cell.", "The remaining notes are on the crystal's structure and ground state.", "The gap of a halide in r²SCAN+rVV10 is typically 25 to 35% too narrow, by our tests."], "caution": "Some of these results are doubtful; see the notes after them.", "values": {"refractive_index_at_long_wavelengths": 2.18, "electronic_permittivity": 4.77, "refractive_index_at_589_nm": 2.39, "refractive_index_at_589_nm_by_polarisation": {"at 31° from c": 2.1, "at 38° from b": 2.27, "at 4° from a": 2.75}, "birefringence_at_long_wavelengths": 0.481, "birefringence_at_589_nm": 0.648, "abbe_number": null, "onset_of_direct_absorption_at_1_per_μm_eV": 2.52, "onset_above_band_gap_eV": 0.07, "onset_of_direct_absorption_at_10_per_μm_eV": 2.91, "direct_absorption_at_589_nm_per_μm": 0, "efficiency_of_an_ideal_solar_cell_0.5_μm_thick_by_direct_absorption_percent": 11.7}, "structure": {"cell": {"a": 4.924, "b": 4.747, "c": 7.148, "alpha": 95.66, "beta": 99.09, "gamma": 95.19}, "sites": [["Se", "1a", 0, 0, 0], ["Se", "1a", 0.0478, 0.2684, 0.4351], ["Se", "1a", 0.4354, 0.6127, 0.5397], ["Se", "1a", 0.7025, 0.5374, 0.3024], ["F", "1a", 0.0349, 0.8246, 0.7828], ["F", "1a", 0.1841, 0.3122, 0.974], ["F", "1a", 0.3315, 0.8822, 0.0906], ["F", "1a", 0.7098, 0.1467, 0.8719]], "relaxed_in": "r²SCAN+rVV10", "starting_structure": "a calculated one from the Alexandria database"}, "ground_state": {"method": "r²SCAN+rVV10", "program": "dft", "energy_above_hull_meV_per_atom": 46, "magnetic_order": "none"}, "notes_on_the_results": {"notes": ["Every transition is moved up by 0.63 eV, which makes the least direct gap 2.46 eV, as in HSE06. That is also its band gap, to within 0.02 eV.", "The transition across r²SCAN+rVV10's least direct gap, at the zone-boundary point k = (0.5, −0.5, 0), is weak: its Kane energy 2|p|²/m is 0.16 eV, as a mean over polarisations. The first transition at that point whose mean Kane energy is 1 eV or more lies 0.69 eV higher.", "Some polarisation reaches 1 per μm at 2.46 eV, and at 2.78 eV all of them do, a spread of 0.33 eV. The first polarisation lies at 7° from b and the last at 19° from c, 86° apart.", "Up to 9 eV, the mean ε₂, smoothed by 0.1 eV, has peaks of 5.5 at 3.4 eV, 4.7 at 4.2 eV, 3.6 at 6.3 eV and 4.4 at 7.7 eV.", "The mean index rises by 0.2734 from 656 to 486 nm, for an Abbe number of 5.1, which doesn't count, since the crystal absorbs at or near those wavelengths.", "Sunlight (AM1.5G) offers 6.8 mA/cm² above the band gap of 2.45 eV, of which a film 500 nm thick on a mirror, with no reflection at its front, absorbs 5.9. With only the radiative loss of a perfect absorber with that gap, a film's efficiency would be 11.7%.", "Spin–orbit coupling, which is left out, narrows the least direct gap by 0.07 eV, and may move the onsets by as much.", "The remaining notes are on the crystal's structure and ground state.", "Another structure of this formula, one from Alexandria in space group P1 too but with its atoms arranged differently, lies 13 meV per atom below the crystal."]}, "run_times": {"this_property": ["HSE06 single point with band energies (8 atoms, 64 k-points, bands at 3 k-points): 41 s on 16 vCPUs (Intel Xeon).", "r²SCAN+rVV10 single point with independent-particle optics (8 atoms, 112 k-points, 78 bands, k·p interpolation between the k-points): 80 s on 4 vCPUs (Intel Xeon).", "r²SCAN+rVV10 single point with independent-particle optics (8 atoms, 112 k-points, 1 k-point for the optics, 14 empty bands): 60 s on 4 vCPUs (Intel Xeon).", "Together these used 20 vCPU-minutes."]}}